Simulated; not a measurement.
{"formula": "Au3In2Ga2", "space_group": "C2/m", "property": "Bader charges", "method": {"name": "r²SCAN, with Bader's analysis of the density", "program": "our DFT code", "known_error": "In our tests on over 100 crystals, our DFT code's and VASP's mean charges of an element differed by 0.01 e in the median, and by about 0.3 e at most, in perchlorates, where our DFT code's match a calculation with all the electrons."}, "notes": ["A Bader charge is not an oxidation state: in a salt it's usually smaller, and in an alloy it also counts how the atoms share the space.", "Our own script averages the atoms' charges, and gives any maximum of the density on a bond between two like atoms of a non-metal or metalloid to those atoms.", "Electrons between the atoms, as in an electride, count as an atom's unless the density has a maximum there.", "The values leave out spin–orbit coupling."], "structure": {"cell": {"a": 12.883, "b": 3.821, "c": 6.776, "beta": 119.07}, "sites": [["Au", "2a", 0, 0, 0], ["Au", "4i", 0.123, 0, 0.6866], ["In", "4i", 0.4218, 0, 0.6567], ["Ga", "4i", 0.2221, 0, 0.1346]], "relaxed_in": "r²SCAN", "starting_structure": "a calculated one from the Alexandria database"}, "values": {"mean_charges_e": {"Au": -0.84, "In": 0.71, "Ga": 0.54}, "mean_basin_volumes_Å3": {"Au": 24.2, "In": 20.3, "Ga": 16.2}}, "ground_state": {"method": "r²SCAN", "program": "our DFT code", "energy_above_hull_meV_per_atom": 90, "magnetic_order": "none"}, "run_times": {"this_property": ["Our DFT code, r²SCAN single point with Bader charges (7 atoms, 648 k-points): 11 s on 16 vCPUs (AMD EPYC)."]}}